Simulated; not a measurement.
{"formula": "Mo2Co3Ir3", "space_group": "Pm", "property": "Mössbauer parameters", "of": {"nucleus": "193Ir"}, "method": {"name": "r²SCAN", "program": "dft", "known_error": "These runs use the DFT code's usual PAW data, as the ground state did."}, "notes": ["The hyperfine field rests on the calculated magnetic order, leaves out its orbital and dipolar parts, which can be as large, and isn't given as a value. It has hardly been tested at this nucleus, and may be several times off.", "Spin–orbit coupling is left out, which can move the gradients at and beside Ir. In our tests it moved some heavy elements' by next to nothing, and Bi's in Bi₂Se₃ by over half.", "The gradients are those of the magnetic state, whose order, uneven filling of the orbitals or slight distortion can give a site a gradient or an asymmetry that the structure's symmetry forbids.", "The remaining notes are on the crystal's structure and ground state.", "r²SCAN puts the magnetic metals Cr, Fe and Co too low in energy beside many of their compounds, so one that has been made can seem unstable, most of all where that element is among its competing phases.", "r²SCAN can give a metal moments that are too large, or that the real one lacks, and can choose the wrong order."], "values": {"sites": {"Ir1": {"isomer_shift_mm_per_s": 1.13, "quadrupole_splitting_mm_per_s": -1.34, "Vzz_1e21_V_per_m2": -8.41, "asymmetry": 0.42, "Vzz_axis": "along b", "contact_hyperfine_field_T": null}, "Ir2": {"isomer_shift_mm_per_s": 1.16, "quadrupole_splitting_mm_per_s": 1.07, "Vzz_1e21_V_per_m2": 6.42, "asymmetry": 0.69, "Vzz_axis": "at 14° to its shortest bond (to Co)", "contact_hyperfine_field_T": null}, "Ir3": {"isomer_shift_mm_per_s": 1.29, "quadrupole_splitting_mm_per_s": 1.39, "Vzz_1e21_V_per_m2": 8.91, "asymmetry": 0.29, "Vzz_axis": "at 25° to its shortest bond (to Mo)", "contact_hyperfine_field_T": null}}, "mean_isomer_shift_mm_per_s": 1.2}, "structure": {"cell": {"a": 5.317, "b": 4.269, "c": 5.334, "beta": 119.45}, "sites": [["Mo", "1a", 0, 0, 0], ["Mo", "1b", 0.3208, 0.5, 0.6617], ["Co", "1a", 0.4804, 0, 0.9888], ["Co", "1a", 0.9883, 0, 0.4945], ["Co", "1b", 0.3277, 0.5, 0.1524], ["Ir", "1a", 0.483, 0, 0.4821], ["Ir", "1b", 0.8195, 0.5, 0.16], ["Ir", "1b", 0.8372, 0.5, 0.66]], "relaxed_in": "r²SCAN", "starting_structure": "a calculated one from the Open Quantum Materials Database"}, "ground_state": {"method": "r²SCAN", "program": "dft", "energy_above_hull_meV_per_atom": 70, "magnetic_order": "antiferromagnetic"}, "notes_on_the_results": {"notes": ["The parameters are for atoms at rest. Velocities are for the γ ray of 73 keV. The splitting has the sign of eQVzz, for the ground level's tabulated quadrupole moment Q of +751 mb (Stone, IAEA, INDC(NDS)-0833, 2021). A site's number counts its element's sites in the structure's order.", "At Ir1 the calculation gives a contact hyperfine field of size 21.6 T.", "At Ir2 the calculation gives a contact hyperfine field of size 19.9 T.", "At Ir3 the calculation gives a contact hyperfine field of size 10.7 T.", "By Löwdin's projections in the DFT code, Ir1's d orbitals hold 7.94 electrons, and dxy + dx²−y² − (dxz + dyz)/2 − dz² is +0.03, with z along the axis of Vzz; Ir2's d orbitals hold 7.94 electrons, and dxy + dx²−y² − (dxz + dyz)/2 − dz² is −0.02, with z along the axis of Vzz; Ir3's d orbitals hold 7.88 electrons, and dxy + dx²−y² − (dxz + dyz)/2 − dz² is +0.01, with z along the axis of Vzz. These counts move charge from anions to cations, so they compare only between sites with like neighbours, and to about 0.03 electron. A positive imbalance makes Vzz more positive, but uneven p orbitals, which aren't counted, often outweigh it.", "The isomer shift is against Ir metal, from the density at the nucleus by a straight line that is fitted to the measured shifts of 7 sites. So few sites make the known error itself unsure, and five of them are complex ions, which we calculated in salts of our own choice."]}, "run_times": {"this_property": ["r²SCAN single point with electric field gradients (16 atoms, 880 k-points, spin-polarised): 3.1 min on 16 vCPUs (Intel Xeon).", "r²SCAN single point with electric field gradients on a coarser k-mesh as a check (16 atoms, 420 k-points, spin-polarised): 3.2 min on 16 vCPUs (Intel Xeon).", "r²SCAN single point (16 atoms, 420 k-points, spin-polarised): 1.9 min on 16 vCPUs (AMD EPYC).", "Together these used 2.2 vCPU-hours."]}}